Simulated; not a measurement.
{"formula": "Rh3ZnGa2", "space_group": "P-3m1", "property": "electric field gradients and quadrupole couplings", "method": {"name": "r²SCAN", "program": "dft", "known_error": "In our tests on 74 crystals, 83 quadrupole couplings of various elements lay typically 10% from the measured ones, and within 25% four times in five, though small ones can be far off."}, "notes": ["The gradients are for atoms at rest. Vzz is the tensor's principal value of largest size. A coupling is the size of eQVzz/h, for the isotope's tabulated quadrupole moment Q (Stone, IAEA, INDC(NDS)-0833, 2021). A site's number counts its element's sites in the structure's order."], "caution": "Some of these results are doubtful; see the notes after them.", "structure": {"cell": {"a": 4.228, "c": 5.188}, "sites": [["Rh", "1a", 0, 0, 0], ["Rh", "2d", "1/3", "2/3", 0.3255], ["Zn", "1b", 0, 0, 0.5], ["Ga", "2d", "1/3", "2/3", 0.8232]], "relaxed_in": "r²SCAN", "starting_structure": "a guess, made by putting other elements into another crystal's structure, and relaxing or resizing it with learned potentials"}, "values": {"sites": {"Rh1": {"Vzz_1e21_V_per_m2": -2.26, "asymmetry": 0.0}, "Rh2": {"Vzz_1e21_V_per_m2": 1.17, "asymmetry": 0.0}, "Zn": {"Vzz_1e21_V_per_m2": -0.45, "asymmetry": 0.0, "isotope": "67Zn", "quadrupole_coupling_size_MHz": 1.34, "highest_NQR_line_MHz": 0.402}, "Ga": {"Vzz_1e21_V_per_m2": 0.52, "asymmetry": 0.0, "Vzz_axis": "along c (towards a neighbouring Rh)", "isotope": "69Ga", "quadrupole_coupling_size_MHz": 2.14, "highest_NQR_line_MHz": 1.07}}}, "ground_state": {"method": "r²SCAN", "program": "dft", "energy_above_hull_meV_per_atom": 0, "magnetic_order": "none"}, "notes_on_the_results": {"notes": ["By Löwdin's projections, Ga's p orbital along the axis of Vzz holds 0.78 electrons, and the two across it 0.78 each on average. These counts move charge from anions to cations, so they compare only between sites with like neighbours, and to about 0.03 electron. In our tests an imbalance of under 0.2 electron followed the gradient poorly.", "At Rh1, Rh2 and Zn, a coarser mesh of k-points may change the gradient by up to a quarter, or by 0.04 × 10²¹ V/m² where it is small.", "The remaining notes are on the crystal's structure and ground state.", "Learned potentials relaxed some other structures of this formula and put them higher, and DFT didn't calculate them, so one may still be lower."]}, "run_times": {"this_property": ["r²SCAN single point with electric field gradients (6 atoms, 5,808 k-points): 13 s on 16 vCPUs (AMD EPYC).", "r²SCAN single point with electric field gradients (6 atoms, 2,304 k-points): 27 s on 4 vCPUs (AMD EPYC).", "r²SCAN single point (6 atoms, 1,152 k-points): 16 s on 4 vCPUs (AMD EPYC).", "Together these used 6.3 vCPU-minutes."]}}